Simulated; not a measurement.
{"formula": "MoS2", "space_group": "P6_3/mmc", "property": "doping limits", "method": {"name": "r²SCAN+rVV10 supercells of the charged native defects, at one k-point, corrected for their size, and set against HSE06's band edges, with the energies of some that come near setting a limit from a larger supercell of 114 atoms", "program": "VASP 6.6.1, with our DFT code for the band edges and the permittivity, and pydefect 0.10.1 for the correction", "known_error": "Where two crystals' limits differed by 0.75 eV or more, the one with the lower value had reached the higher measured carrier density in 26 of 26 p-type pairs, mostly against three oxides, and 36 of 47 n-type ones, and in wide gaps the limits can be too hopeful by 0.7 eV or more."}, "notes": ["The limits are from vacancies of Mo and S; interstitial Mo and S; the antisites S on Mo and Mo on S. Net charges are in brackets, with any spin. With its electrons paired, each is taken at its usual charges, or, if it has none, at growing charges of both signs, up to one that is too great for it, and beyond 4 only as far as its ions' full charges lead. Unpaired electrons are tried where one of those states has a level for them. A listed state needn't be the defect's stable one anywhere in the gap, and at a high charge may include carriers that the host traps beside it. The supercell has 54 atoms, and its images lie 9.5 Å apart. There, at one mean-value k-point, away from Γ, VASP relaxed 53 defect structures with PBEsol, and then, with r²SCAN+rVV10, each defect's best at each charge that it held. A relaxation stops, often at its first step in the second functional, once it is predicted to gain under 4 meV more in the first or 8 meV in the second, and that gain is counted. One that runs out of steps may have up to 50 meV left. The size correction (after Kumagai and Oba) uses a static permittivity of 5.6 to 14.8 by axis.", "A limit is the Fermi level at which the first of these native defects costs nothing, and says nothing of whether a dopant dissolves or is shallow."], "caution": "Some of these results are doubtful; see the notes after them.", "values": {"host_band_gap_eV": 1.44, "p_type_limit_above_valence_band_eV": -1.32, "n_type_limit_below_conduction_band_eV": -1.08, "growth_for_these_limits": "the best for each doping", "are_only_lower_bounds": true}, "structure": {"cell": {"a": 3.176, "c": 12.514}, "sites": [["Mo", "2b", 0, 0, 0.25], ["S", "4f", "1/3", "2/3", 0.1258]], "relaxed_in": "r²SCAN+rVV10", "starting_structure": "a calculated one from the Materials Project"}, "ground_state": {"method": "r²SCAN+rVV10", "program": "our DFT code", "energy_above_hull_meV_per_atom": 5, "magnetic_order": "none"}, "notes_on_the_results": {"notes": ["The perfect crystal gains by a distortion that a defect or a carrier set off in another calculation, so it is probably unstable at 0 K, and these numbers are for the undistorted form.", "Aligned by the mean electrostatic potential, HSE06's valence-band top lies 0.28 eV below r²SCAN+rVV10's, and its conduction-band bottom 0.11 eV above r²SCAN+rVV10's, whose gap is 1.05 eV with the supercell's settings. The chemical potentials are bounded by the crystal's competing phases, calculated in our DFT code with r²SCAN+rVV10 at 0 K. Any lower form of its own formula is ignored.", "With r²SCAN+rVV10, VASP also relaxed the defects that come within 0.2 eV of setting a limit in a larger supercell, of 114 atoms whose images lie 13.8 Å apart, and corrected them likewise. That changed their energies by +0.58 eV for interstitial Mo (3+, spin 1/2), −0.22 eV for the S vacancy (2−, spin 1), +0.25 eV for the Mo vacancy (4−) and −0.03 eV for the Mo vacancy (3−, spin 1/2). The results include those changes, while the structures and the other defects' energies are the first cell's. The first cell alone gave a p-type limit of −1.13 eV and an n-type limit of −1.11 eV. In our tests, doubling the cell once more moved such defects' pinning levels by 0.03 eV on average, either way, and by 0.16 at most.", "p-type limit: −1.32 eV, counted from the valence-band top into the gap, and so inside the band. Only with the Fermi level there would interstitial Mo (3+, spin 1/2) cost nothing. This is in the growth that favours p-type doping most, with chemical potentials, counted from the elements at 0 K, of −2.96 eV for Mo and 0.00 eV for S, in equilibrium with elemental S.", "In that growth, with the Fermi level at the valence-band top, the formation energies, in the order in which the donors would pin it, are 3.97 eV for interstitial Mo (3+, spin 1/2), 3.40 eV for interstitial Mo (2+), 7.87 eV for Mo on S (2+), 4.20 eV for interstitial Mo (+, spin 1/2) and 7.03 eV for Mo on S (+, spin 1/2). Where a defect costs more at a greater charge, by these energies it never takes that charge with the Fermi level in the gap. Interstitial Mo (3+, spin 1/2) has 6 S at 2.42 Å.", "n-type limit: −1.08 eV, counted from the conduction-band bottom into the gap, and so inside the band. Only with the Fermi level there would the S vacancy (2−, spin 1) and the Mo vacancy (4−) cost nothing. This is in the growth that favours n-type doping most, with chemical potentials, counted from the elements at 0 K, of −2.03 eV for Mo and −0.46 eV for S.", "In that growth, with the Fermi level at the conduction-band bottom, the formation energies, in the order in which the acceptors would pin it, are 2.17 eV for the S vacancy (2−, spin 1), 4.33 eV for the Mo vacancy (4−), 3.72 eV for the Mo vacancy (3−, spin 1/2), 3.77 eV for the Mo vacancy (2−, spin 1), 4.21 eV for S on Mo (2−), 4.27 eV for interstitial S (2−), 2.22 eV for the S vacancy (−, spin 1/2), 5.63 eV for Mo on S (2−, spin 1), 4.24 eV for the Mo vacancy (−, spin 3/2), 4.28 eV for S on Mo (−, spin 1/2) and 6.44 eV for Mo on S (−, spin 1/2). Where a defect costs more at a greater charge, by these energies it never takes that charge with the Fermi level in the gap. Around the S vacancy (2−, spin 1), its 3 nearest Mo (at first 2.40 Å away) move by under 0.05 Å on average.", "The S vacancy (2+), the S vacancy (+), interstitial Mo (4+), S on Mo (2+), S on Mo (+), Mo on S (4+) and Mo on S (3+) are left out, since each doesn't hold that charge here, and takes electrons from the valence band or from distant atoms. Interstitial S (−), S on Mo (4−), S on Mo (3−), Mo on S (4−) and Mo on S (3−) are left out, since each doesn't hold that charge here, and gives electrons to the conduction band or to distant atoms. Whether a defect holds a charge was tested only in PBEsol or r²SCAN, so a state that is left out might be held with the Fermi level between r²SCAN's band edge and HSE06's. Both limits lie beyond r²SCAN's own band edges, so such a state could pin the Fermi level sooner. A hole or an electron in a wide orbital that is made of a band's own states is taken to move with that band's edge from r²SCAN to HSE06. The formation energies above include that change, which is 0.56 eV for Mo on S (2+), 0.21 eV for the Mo vacancy (4−), 0.11 eV for Mo on S (2−, spin 1) and 0.21 eV for Mo on S (−, spin 1/2). Far inside a band, a charge state that wasn't calculated can form first. So may one that the defect doesn't hold at the band's edge. Such a limit can therefore be too hopeful, by up to about 1 eV.", "A separate study of interstitial Mo found a state at a charge of +4 that isn't counted here. In the same growth it would put the p-type limit at −0.93 eV, so the one that is given may be too hopeful.", "The remaining notes are on the crystal's structure and ground state.", "The crystal lies 5 meV per atom above another structure of this formula, a measured one (COD 1531960) in space group P6_3/mmc too but with its atoms arranged differently.", "At its size, the gap in r²SCAN+rVV10 is typically 20 to 40% too narrow, by our tests, and can be under half the real one."]}, "run_times": {"this_property": ["Our DFT code, r²SCAN single point, 2 runs (6 atoms): 3 s (98 k-points) and 3 s (432 k-points) on 4 vCPUs.", "Our DFT code, r²SCAN single point with band energies, 4 runs (6 atoms): from 3 s (98 k-points, bands at 6 k-points) to 6 s (243 k-points, bands at 4 k-points) on 4 vCPUs, summing to 18 s.", "Our DFT code, HSE06 single point with band energies (6 atoms, 243 k-points, bands at 3 k-points): 27 s on 16 vCPUs (AMD EPYC).", "Our DFT code, r²SCAN DFPT Γ-point phonons, permittivity and Born charges with their ground state (6 atoms, 243 k-points, 243-point k-mesh for the density and further k-points of its own for the field's response): 13 s on 16 vCPUs (AMD EPYC).", "pydefect, finite-size charge corrections, 79 runs: 2 to 4 s each on 4 vCPUs, summing to 4.1 min.", "Its runs, timed or not, include those on the perfect crystal, and any on an element, but not those behind its hull of competing phases."]}}